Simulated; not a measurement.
{"formula": "TlSrTeI", "space_group": "R3m", "property": "electric field gradients and quadrupole couplings", "method": {"name": "r²SCAN+rVV10", "program": "dft", "known_error": "In our tests on 74 crystals, 83 quadrupole couplings of various elements lay typically 10% from the measured ones, and within 25% four times in five, though small ones can be far off."}, "notes": ["The gradients are for atoms at rest. Vzz is the tensor's principal value of largest size. A coupling is the size of eQVzz/h, for the isotope's tabulated quadrupole moment Q (Stone, IAEA, INDC(NDS)-0833, 2021).", "Spin–orbit coupling is left out, which can move the gradients at and beside Tl, Te and I. In our tests it moved some heavy elements' by next to nothing, and Bi's in Bi₂Se₃ by over half.", "We haven't compared a gradient at Tl with measurement, so the known error doesn't cover it.", "The remaining notes are on the crystal's structure and ground state.", "Without spin–orbit coupling, the gap in r²SCAN+rVV10 of a halide of Tl or Pb is typically about 10% too narrow.", "With spin–orbit coupling a gap in r²SCAN+rVV10 is usually too narrow, so it needn't be nearer the real one than the gap without."], "values": {"sites": {"Tl": {"Vzz_1e21_V_per_m2": -2.73, "asymmetry": 0.0}, "Sr": {"Vzz_1e21_V_per_m2": 0.51, "asymmetry": 0.0, "isotope": "87Sr", "quadrupole_coupling_size_MHz": 3.76, "highest_NQR_line_MHz": 0.627}, "Te": {"Vzz_1e21_V_per_m2": 0.94, "asymmetry": 0.0}, "I": {"Vzz_1e21_V_per_m2": 0.51, "asymmetry": 0.0, "Vzz_axis": "along c", "isotope": "127I", "quadrupole_coupling_size_MHz": 8.43, "highest_NQR_line_MHz": 2.53}}}, "structure": {"cell": {"a": 4.687, "c": 25.457}, "sites": [["Tl", "3a", 0, 0, 0], ["Sr", "3a", 0, 0, 0.1876], ["Te", "3a", 0, 0, 0.5926], ["I", "3a", 0, 0, 0.7769]], "relaxed_in": "r²SCAN+rVV10", "starting_structure": "a calculated one from the Alexandria database"}, "ground_state": {"method": "r²SCAN+rVV10", "program": "dft", "energy_above_hull_meV_per_atom": 33, "magnetic_order": "none"}, "notes_on_the_results": {"notes": ["By Löwdin's projections, I's p orbital along the axis of Vzz holds 1.76 electrons, and the two across it 1.78 each on average. These counts move charge from anions to cations, so they compare only between sites with like neighbours, and to about 0.03 electron. In our tests an imbalance of under 0.2 electron followed the gradient poorly."]}, "run_times": {"this_property": ["r²SCAN+rVV10 single point with electric field gradients (4 atoms, 256 k-points): 15 s on 4 vCPUs (Intel Xeon).", "r²SCAN+rVV10 single point (4 atoms, 256 k-points): 25 s on 4 vCPUs (Intel Xeon).", "Together these used 2.7 vCPU-minutes."]}}